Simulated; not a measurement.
{"material": "amorphous SiO₂/largely crystalline HfO₂ with an oxide layer of 75% Be and 25% Tb", "family": "dipole layers between amorphous silica and largely crystalline hafnia", "design": {"dopant": "Be", "codopant": "Tb", "share": 25}, "added_cations_1e14_per_cm2": {"Be": 5.44, "Tb": 1.81}, "method": "Learned potentials made this structure. NEP89 quenched the two films, and PET-MAD relaxed them, and then, with every mass set to 25 u, melted the middle of the stack at 5000 K, held it at 3200 K for 4.5 ps, cooled it to 1400 K in 9 ps and then to 100 K, and relaxed it. r²SCAN in our DFT code at 500 eV (PAW, Γ point, dipole correction) then relaxed it for up to 12 steps, towards 0.12 eV/Å. Atoms tagged 0 stayed where the potentials put them, and those tagged 2 moved as one body. The undoped stacks' and crystalline oxides' values were calculated beforehand in our DFT code, with the same PAW files. A threshold shift is the vacuum step of a blank, which is the same stack with a layer of HfO₂, less this stack's. The learned potential is poor for open 4f shells, so it melted Y in place of Tb, and only the DFT relaxation tells the two apart. There Tb is trivalent, with its 4f electrons held in the core, so their levels are left out of the gap.", "check_against_measurements": "This method missed its check: for six elements, differences between mean shifts were 0.32 V off, where 0.25 was allowed and predicting no change gives 0.44. That supports a large change's direction, and not its size. The other quantities are unchecked. No measured shift was compared for Be. No measured shift was compared for Tb.", "limits": "There is no silicon channel, gate metal or fixed charge, and the layer was put at the interface by hand. The potentials have no explicit long-range electrostatics. PET-MAD's energies favour large dipoles more than r²SCAN's do, so it probably exaggerates differences between layers. The slab's free faces can set its gap. The melt's height is fixed by an assumed volume for each oxide, which the added thickness mostly repeats.", "note": "This is one small glass. Its step scatters from glass to glass by 0.6 to 1.2 V, depending on the layer, so only the mean of many is a prediction. A state's shares are as our DFT code divides it among the atoms, and another division would give other shares.", "caution": "Some of these results are doubtful; see the notes after them.", "zero_of_the_shifts": "The blank only adds HfO₂ to HfO₂, which should shift nothing, yet its vacuum step lies 0.26 ± 0.05 V from that of the stack with no layer, for an unknown cause. So the zero of these shifts is unsure by about that much, and those from the blank were mostly more negative than the measured ones. This layer's mean shift is negative from the blank and positive from the stack with no layer, so the calculation doesn't show which way it moves a threshold.", "threshold_shift_of_all_cells_V": {"mean": -0.131, "standard_error": 0.073, "cells": 128, "mean_from_the_stack_with_no_layer": 0.133}, "r2SCAN": {"vacuum_step_hafnia_less_silica_eV": -1.198, "slab_gap_eV": 4.512, "highest_filled_state_shares": {"O": 0.94, "Si": 0.0, "Hf": 0.02, "Be": 0.03, "Tb": 0.0}, "lowest_empty_state_shares": {"O": 0.4, "Si": 0.0, "Hf": 0.6, "Be": 0.0, "Tb": 0.0}, "threshold_shift_V": -0.424, "largest_force_left_eV_per_angstrom": 0.107, "dopants": {"Be": {"effective_coordination_number": 3.26, "oxygen_bond_angstrom": 1.579, "share_of_its_oxygens_on_Si": 0.25, "share_of_its_oxygens_on_Hf": 0.75}, "Tb": {"effective_coordination_number": 4.92, "oxygen_bond_angstrom": 2.29, "share_of_its_oxygens_on_Si": 0.5, "share_of_its_oxygens_on_Hf": 0.5}}, "Si_O_Si_bridges": 43, "oxygens_on_one_Si": 10, "O_O_bonds": 0}, "structure_from_the_learned_potentials": {"cell_angstrom": [10.5, 10.5, 28.0], "elements": "O Si O Si O O O Si Si Si Si O O O O O O O Si O O O O O O O O Si Si O O O Si Si Si Si O O O O O Si O Si Si O O Si O O O Si Si Si O O Si O O O O O O O O O O Si Si O O Si O O O O Hf O Hf O Hf O O O O O O O Hf O O O O Hf O Hf Hf Hf Hf Hf O O O O O O O O Hf Hf O O O O O O O O Hf Hf O O Hf O Hf O O Hf O Hf O Hf O O Hf O Hf O Hf Hf O Hf O O O Be O O Be O Be Be O O Be O O Be Tb O Tb", "tags": "11100011011101111000110011011101001011001111000111100000000100000100000112211211111112122112122122112222121111211122211212222222211211212212112211111111111111111", "positions_angstrom": [[7.736, 6.367, 12.614], [1.784, 1.523, 14.113], [1.665, 0.605, 10.61], [8.991, 2.382, 6.413], [5.299, 9.043, 7.312], [9.316, 6.219, 5.327], [3.475, 3.921, 12.327], [0.476, 1.408, 11.395], [4.609, 7.704, 7.895], [0.049, 5.721, 13.316], [6.961, 2.552, 11.902], [3.668, 1.982, 10.617], [9.418, 9.768, 7.675], [10.428, 2.724, 10.576], [7.168, 5.577, 9.989], [0.416, 4.925, 11.929], [4.198, 5.243, 9.658], [3.86, 3.095, 8.201], [1.38, 1.75, 6.772], [6.755, 5.609, 5.32], [9.338, 4.857, 14.135], [4.499, 7.758, 9.516], [10.026, 8.776, 5.326], [5.055, 3.831, 6.061], [6.691, 4.138, 12.137], [8.712, 0.452, 9.855], [8.08, 2.36, 7.767], [4.161, 6.583, 10.587], [0.334, 4.327, 10.417], [0.518, 8.155, 17.0], [10.437, 7.407, 7.525], [2.775, 4.579, 16.821], [5.292, 5.45, 5.993], [2.692, 6.386, 6.344], [2.782, 1.101, 9.523], [8.342, 5.941, 8.953], [5.352, 6.363, 11.686], [9.719, 5.264, 9.638], [0.071, 2.704, 6.686], [8.96, 0.892, 5.709], [1.79, 4.267, 9.669], [3.953, 2.417, 12.16], [7.145, 2.174, 15.455], [9.219, 9.779, 10.878], [9.948, 10.167, 6.177], [8.339, 5.241, 7.512], [8.464, 3.611, 5.494], [7.666, 1.404, 9.085], [7.047, 2.331, 10.282], [0.855, 2.012, 12.867], [2.226, 1.016, 17.192], [4.161, 2.634, 6.679], [5.199, 0.071, 7.827], [8.218, 5.172, 5.893], [0.951, 0.298, 6.174], [2.693, 2.35, 6.007], [10.4, 7.28, 5.894], [2.547, 5.174, 7.437], [3.906, 0.121, 8.806], [10.197, 8.813, 9.948], [8.208, 7.57, 8.794], [5.4, 6.366, 7.36], [3.919, 6.022, 5.31], [6.625, 0.3, 8.535], [1.715, 1.569, 8.336], [5.516, 1.934, 12.504], [4.995, 1.237, 6.701], [9.597, 8.398, 8.525], [3.162, 4.442, 8.765], [3.12, 7.67, 7.238], [1.366, 6.71, 5.492], [6.77, 5.618, 11.545], [5.491, 7.766, 16.818], [1.86, 9.793, 22.686], [1.861, 6.295, 22.69], [2.918, 6.703, 11.577], [3.979, 4.523, 18.631], [1.858, 2.793, 22.686], [3.224, 5.676, 13.313], [2.92, 6.328, 18.77], [3.942, 1.141, 18.411], [1.44, 5.751, 14.185], [0.225, 4.717, 17.015], [5.531, 6.247, 19.012], [5.793, 0.696, 17.309], [4.265, 4.546, 20.676], [4.001, 9.678, 15.465], [9.514, 4.551, 20.675], [3.011, 8.044, 22.262], [8.338, 6.694, 18.194], [3.174, 9.666, 18.324], [9.518, 8.043, 20.677], [2.99, 7.662, 16.567], [3.007, 1.044, 22.259], [6.786, 1.046, 20.873], [1.574, 6.322, 17.272], [0.425, 9.793, 21.157], [5.676, 6.295, 21.161], [4.278, 7.999, 18.496], [9.624, 8.272, 18.504], [9.511, 1.05, 20.674], [1.54, 4.546, 20.872], [9.551, 9.797, 22.625], [9.549, 2.798, 22.626], [8.224, 9.788, 18.06], [9.553, 6.295, 22.632], [5.286, 2.813, 19.019], [0.16, 9.915, 19.06], [2.167, 9.632, 16.402], [9.427, 4.704, 18.53], [6.79, 4.546, 20.87], [10.067, 0.18, 11.899], [0.055, 2.894, 18.959], [4.425, 7.057, 14.357], [4.261, 1.045, 20.676], [7.112, 6.295, 22.689], [4.302, 9.796, 22.634], [1.455, 0.086, 14.755], [6.526, 2.762, 17.283], [8.256, 1.046, 22.258], [5.643, 9.519, 19.09], [4.302, 6.293, 22.63], [8.261, 8.044, 22.26], [1.545, 8.044, 20.87], [3.007, 4.543, 22.26], [7.109, 2.797, 22.687], [6.792, 8.044, 20.872], [5.672, 2.796, 21.16], [7.111, 9.794, 22.687], [9.44, 1.056, 18.47], [7.872, 4.37, 17.332], [5.673, 9.794, 21.161], [4.383, 2.446, 16.344], [7.846, 2.114, 18.61], [0.422, 2.796, 21.157], [10.009, 7.208, 13.099], [8.259, 4.546, 22.26], [1.536, 1.044, 20.87], [1.361, 2.876, 17.145], [0.424, 6.296, 21.16], [2.78, 2.868, 18.743], [6.69, 6.157, 17.211], [4.267, 8.051, 20.679], [4.299, 2.795, 22.629], [4.52, 4.635, 14.603], [5.401, 5.904, 14.701], [8.227, 8.832, 11.677], [1.464, 2.74, 15.122], [7.993, 5.699, 14.052], [10.026, 1.787, 16.684], [4.14, 4.012, 15.965], [6.652, 10.128, 18.103], [6.91, 5.955, 15.133], [0.233, 6.358, 18.98], [8.712, 7.62, 12.431], [5.329, 4.592, 17.068], [3.325, 1.522, 13.464], [4.319, 8.055, 15.596], [9.16, 2.614, 14.655], [8.162, 2.079, 12.82], [5.184, 1.025, 14.981]]}, "structure_after_r2SCAN": {"cell_angstrom": [10.5, 10.5, 28.0], "elements": "O Si O Si O O O Si Si Si Si O O O O O O O Si O O O O O O O O Si Si O O O Si Si Si Si O O O O O Si O Si Si O O Si O O O Si Si Si O O Si O O O O O O O O O O Si Si O O Si O O O O Hf O Hf O Hf O O O O O O O Hf O O O O Hf O Hf Hf Hf Hf Hf O O O O O O O O Hf Hf O O O O O O O O Hf Hf O O Hf O Hf O O Hf O Hf O Hf O O Hf O Hf O Hf Hf O Hf O O O Be O O Be O Be Be O O Be O O Be Tb O Tb", "tags": "11100011011101111000110011011101001011001111000111100000000100000100000112211211111112122112122122112222121111211122211212222222211211212212112211111111111111111", "positions_angstrom": [[7.864, 6.45, 12.41], [1.946, 1.68, 13.992], [1.732, 0.717, 10.631], [8.991, 2.382, 6.413], [5.299, 9.043, 7.312], [9.316, 6.219, 5.327], [3.571, 4.028, 12.223], [0.505, 1.487, 11.372], [4.609, 7.704, 7.895], [0.195, 5.893, 13.243], [7.076, 2.619, 11.814], [3.761, 2.06, 10.526], [9.418, 9.768, 7.675], [10.427, 2.801, 10.574], [7.113, 5.558, 9.9], [0.544, 5.05, 11.883], [4.207, 5.27, 9.617], [3.86, 3.095, 8.201], [1.38, 1.75, 6.772], [6.755, 5.609, 5.32], [9.488, 5.005, 14.011], [4.575, 7.788, 9.51], [10.026, 8.776, 5.326], [5.055, 3.831, 6.061], [6.868, 4.197, 12.121], [8.745, 0.515, 9.832], [8.08, 2.36, 7.767], [4.202, 6.604, 10.543], [0.362, 4.388, 10.412], [0.799, 8.363, 16.731], [10.437, 7.407, 7.525], [3.077, 4.812, 16.57], [5.292, 5.45, 5.993], [2.692, 6.386, 6.344], [2.824, 1.153, 9.503], [8.342, 5.941, 8.953], [5.379, 6.332, 11.654], [9.71, 5.306, 9.669], [0.071, 2.704, 6.686], [8.96, 0.892, 5.709], [1.796, 4.277, 9.651], [4.063, 2.53, 12.045], [7.405, 2.377, 15.207], [9.262, 9.855, 10.852], [9.948, 10.167, 6.177], [8.339, 5.241, 7.512], [8.464, 3.611, 5.494], [7.661, 1.419, 9.06], [7.047, 2.404, 10.199], [0.871, 2.122, 12.835], [2.539, 1.252, 16.958], [4.161, 2.634, 6.679], [5.199, 0.071, 7.827], [8.218, 5.172, 5.893], [0.951, 0.298, 6.174], [2.693, 2.35, 6.007], [10.4, 7.28, 5.894], [2.547, 5.174, 7.437], [3.906, 0.121, 8.806], [10.206, 8.837, 9.938], [8.208, 7.57, 8.794], [5.4, 6.366, 7.36], [3.919, 6.022, 5.31], [6.625, 0.3, 8.535], [1.715, 1.569, 8.336], [5.625, 2.047, 12.414], [4.995, 1.237, 6.701], [9.597, 8.398, 8.525], [3.162, 4.442, 8.765], [3.12, 7.67, 7.238], [1.366, 6.71, 5.492], [6.826, 5.647, 11.471], [5.78, 8.016, 16.553], [2.191, 10.037, 22.404], [2.192, 6.539, 22.409], [2.958, 6.796, 11.509], [4.28, 4.762, 18.374], [2.19, 3.036, 22.405], [3.373, 5.801, 13.23], [3.224, 6.554, 18.532], [4.252, 1.379, 18.153], [1.586, 5.964, 14.112], [0.52, 4.943, 16.767], [5.849, 6.492, 18.743], [6.09, 0.912, 17.044], [4.596, 4.789, 20.395], [4.21, 9.887, 15.252], [9.846, 4.795, 20.394], [3.342, 8.288, 21.98], [8.655, 6.929, 17.907], [3.466, 9.905, 18.123], [9.85, 8.287, 20.395], [3.281, 7.897, 16.384], [3.339, 1.287, 21.977], [7.117, 1.29, 20.592], [1.869, 6.541, 17.025], [0.756, 10.037, 20.875], [6.007, 6.539, 20.879], [4.575, 8.237, 18.24], [9.919, 8.513, 18.231], [9.843, 1.294, 20.392], [1.871, 4.789, 20.59], [9.883, 10.041, 22.343], [9.881, 3.042, 22.345], [8.524, 10.021, 17.783], [9.884, 6.539, 22.351], [5.597, 3.056, 18.752], [0.482, 10.15, 18.762], [2.403, 9.84, 16.242], [9.724, 4.949, 18.254], [7.121, 4.79, 20.589], [10.146, 0.223, 11.863], [0.362, 3.126, 18.695], [4.581, 7.251, 14.178], [4.593, 1.288, 20.395], [7.444, 6.538, 22.408], [4.634, 10.04, 22.353], [1.588, 0.265, 14.644], [6.816, 3.003, 17.018], [8.588, 1.289, 21.977], [5.968, 9.744, 18.813], [4.634, 6.536, 22.348], [8.593, 8.288, 21.979], [1.876, 8.288, 20.589], [3.339, 4.786, 21.979], [7.44, 3.041, 22.406], [7.124, 8.287, 20.591], [6.003, 3.04, 20.879], [7.442, 10.038, 22.405], [9.729, 1.289, 18.21], [8.148, 4.612, 17.083], [6.004, 10.038, 20.88], [4.68, 2.671, 16.134], [8.138, 2.339, 18.332], [0.754, 3.039, 20.876], [10.088, 7.358, 13.032], [8.591, 4.789, 21.978], [1.868, 1.288, 20.588], [1.671, 3.11, 16.929], [0.756, 6.54, 20.879], [3.088, 3.11, 18.506], [6.979, 6.403, 16.967], [4.598, 8.294, 20.398], [4.63, 3.038, 22.347], [4.787, 4.821, 14.375], [5.6, 6.131, 14.485], [8.243, 8.95, 11.661], [1.8, 2.979, 14.918], [8.158, 5.83, 13.865], [10.327, 2.006, 16.435], [4.443, 4.22, 15.751], [6.961, 10.349, 17.812], [7.102, 6.192, 14.9], [0.538, 6.598, 18.712], [8.797, 7.721, 12.326], [5.615, 4.839, 16.805], [3.437, 1.604, 13.287], [4.554, 8.288, 15.383], [9.412, 2.745, 14.426], [8.315, 2.092, 12.629], [5.436, 1.185, 14.763]]}, "notes_on_the_results": {"known_limit": "Where our DFT code holds a lanthanide's 4f shell in the core, it uses pslibrary's PAW files with an added f projector. That projector was set by agreement with VASP, so a repeat in VASP isn't wholly independent. "}, "run_times": ["melt and quench of 2 cells with the learned potential PET-MAD, 64 runs (161 atoms): 2,638 to 6,477 s each on 4 vCPUs (AMD EPYC, Intel Xeon).", "r²SCAN relaxation in our DFT code, 128 runs (161 atoms): 132 to 972 s each on 16 vCPUs (AMD EPYC, Intel Xeon).", "HSE06 single point in our DFT code, 4 runs (161 atoms): 801 to 875 s each on 16 vCPUs (AMD EPYC, Intel Xeon)."]}